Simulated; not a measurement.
{"formula": "Ba3Ti2O7", "space_group": "Fmm2", "property": "point defect", "of": {"defect": "Ta on Ti's site"}, "method": {"name": "HSE06 supercell at one k-point, with the atoms held where r²SCAN left them after a search in PBEsol, and corrected for its size", "program": "VASP 6.6.1, with our DFT code for the band gap and the permittivities, and pydefect 0.10.1 for the correction", "known_error": "Twenty donors' levels were 0.13 eV from measured ones on average, but the eight deeper than 0.1 eV were 0.3 off and the worst 1.2."}, "notes": ["Charges from +1 to −1 were calculated, in a supercell of 108 atoms whose images lie 12.1 Å apart. There, at one mean-value k-point, away from Γ, VASP relaxed eight defect structures with PBEsol, and then, with r²SCAN, the best at each charge that the defect held. A relaxation stops, often at its first step in the second functional, once it is predicted to gain under 4 meV more in the first or 8 meV in the second, and that gain is counted. One that runs out of steps may have up to 50 meV left. The size correction (after Kumagai and Oba) uses a static permittivity of 27 to 50 by axis.", "Only the nearest neighbours are listed, so longer bonds may be left out.", "In such a compound of Ti, HSE06's gap may be too wide as well as too narrow, and the levels' depths err with it.", "The remaining notes are on the crystal's structure and ground state.", "The gap in r²SCAN is typically 20 to 30% too narrow, by our tests."], "caution": "Some of these results are doubtful; see the notes after them.", "structure": {"cell": {"a": 5.697, "b": 21.234, "c": 5.714}, "sites": [["Ba", "4a", 0, 0, 0], ["Ba", "8c", 0, 0.1835, 0.0014], ["Ti", "8c", 0, 0.095, 0.4882], ["O", "4a", 0, 0, 0.5147], ["O", "8c", 0, 0.1861, 0.5142], ["O", "16e", 0.245, 0.0945, 0.2659]], "relaxed_in": "r²SCAN", "starting_structure": "a calculated one from the Materials Project"}, "values": {"host_band_gap_eV": 3.87, "stable_charges": [1, 0], "further_charges_may_be_stable": true, "transition_levels": [{"charges": "+1/0", "above_valence_band_eV": 3.52, "below_conduction_band_eV": 0.35}]}, "ground_state": {"method": "r²SCAN", "program": "our DFT code", "energy_above_hull_meV_per_atom": 5, "magnetic_order": "none"}, "notes_on_the_results": {"notes": ["VASP then ran HSE06 on three of the defect's structures and on the perfect cell, with the atoms held. Those are the states that were stable in r²SCAN or might become so, and the hybrid hasn't tested any other charge. The valence-band top is the perfect cell's highest level, moved by r²SCAN's step from its k-point to the true top, and the gap of 3.9 eV is HSE06's by our DFT code.", "As the Fermi level rises through the gap, the defect's charge goes from +1 to 0. (+1/0) lies 3.52 eV above the valence-band top and 0.35 eV below the conduction-band bottom. No negative state was found to be stable in the gap (but no starting structure put a second electron into the first one's distortion).", "Counting from the valence-band top, the study from r²SCAN's energies, in the same gap, has (+1/0) at 3.47 eV. That study's energy at a charge of 0 isn't plain r²SCAN's, whose self-interaction tends to spread a carrier. The trapped electron's energy is taken from its orbital, as calculated in the same structure without that carrier. Not all of that study's levels are settled.", "At a charge of +1, it has 6 O at 1.97 to 2.04 Å, where Ti had 6 O at 1.89 to 2.15 Å. At a charge of 0, with one unpaired electron and 45% of the atoms' spin on one Ti, it has 6 O at 1.99 to 2.03 Å, where Ti had 6 O at 1.89 to 2.15 Å.", "With self-interaction taken out, the study in r²SCAN traps an electron 0.40 eV from the conduction-band bottom, at a charge of 0. Methods can differ by half an eV or more on such a carrier, even on one structure.", "Where Ta has a partly filled d or f shell, its levels are less sure, since its structures and spins are r²SCAN's, and a hybrid too can misplace such a shell. At a charge of −1 the extra electrons spread widely from each of the search's usual starting structures that settled in PBEsol, whose conduction band lies too low. So four distorted starting structures were relaxed again at a k-point where that band lies 0.39 eV higher. None gave a settled structure with those electrons localised in the gap. A DX centre isn't ruled out."]}, "run_times": {"this_property": ["Our DFT code, r²SCAN single point (12 atoms, 64 k-points): 15 s on 4 vCPUs (Intel Xeon Platinum 8375C).", "Our DFT code, HSE06 single point with band energies (12 atoms, 64 k-points, bands at 2 k-points): 19 min on 16 vCPUs (AMD EPYC).", "Our DFT code, r²SCAN single point with band energies (12 atoms, 135 k-points, bands at 4 k-points): 16 s on 4 vCPUs (AMD EPYC).", "Our DFT code, r²SCAN DFPT Γ-point phonons, permittivity and Born charges with their ground state (12 atoms, 96 k-points, further k-points of its own for the field's response): 36 s on 16 vCPUs (AMD EPYC).", "pydefect, finite-size charge corrections, 13 runs: 2 to 3 s each on 4 vCPUs, summing to 28 s.", "Its runs, timed or not, include those on the perfect crystal, and the semilocal search for the defect's structures."]}}